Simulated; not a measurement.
{"formula": "Ba2Fe(BO3)2", "space_group": "P-1", "property": "lattice thermal conductivity", "of": {"temperature_K": 600}, "method": {"name": "the phonons' Boltzmann equation with three-phonon, four-phonon and isotope scattering but none by spins, and wave-like tunnelling between branches, on forces from r²SCAN+U", "program": "The DFT code, phono3py 4.13 and FourPhonon 1.3, with our own scripts for the force constants", "known_error": "In our test of r²SCAN near 300 K on 7 crystals with such strongly damped phonons, it was typically a factor of 1.4 from the measured value, and mostly too low. None of those was a metal or a magnet, or held hydrogen."}, "notes": ["The crystal is taken as perfectly ordered, and any mixing of its elements on one kind of site, as in a solid solution, would usually lower the conductivity, and greatly if their masses differ widely.", "The conductivity is a mean over directions, for the perfect lattice as it is at 0 K, whether or not that survives to this temperature.", "The force constants were fitted to the forces in 70 randomly displaced supercells, with Born charges found by perturbation theory with PBEsol+U, on the crystal as relaxed in that, with a U of 3.5 eV on Fe.", "The forces are those of the antiferromagnetic state that was calculated, at 0 K. Heat that the spins carry is left out, and so is their scattering of phonons. That scattering would lower the lattice's part, above all where the spins are disordered. In our test at 300 K, MnF₂, MnO and MnTe, and NiO and Fe₂O₃ with a U, came out at 0.7 to 1.4 times their measured conductivities, but Cr₂O₃ at 3.4 times.", "The strongest bonds set the cubic forces' share, which says little of a loosely held atom.", "The carriers' medians are weighted by the heat that each mode carries, and that of the free path needn't be the product of the other two. These medians follow whichever modes still carry the heat, so more scattering can raise them.", "Branches are counted from the lowest at each wavevector.", "The phonons' mesh has 891 wavevectors, and a listed mode's share of the heat is that of all its equivalent wavevectors together. The modes nearest Γ also stand for the longer waves that the mesh misses, so their shares, and those of the lowest frequencies, depend on the mesh. The four-phonon rates are sampled at random, so the lifetime and share of a mode that is scattered mostly that way can be far off.", "Tunnelling between branches is in the conductivity, and is left out of the shares of the heat and of the medians.", "An element's sites are numbered in the order in which the structure lists them.", "The heat capacity and the diffusivity too are the vibrations' alone.", "Wavevectors q are in the reciprocal axes of the conventional cell.", "The remaining notes are on the crystal's structure and ground state.", "In our tests on oxides, the gap in r²SCAN with a U missed measured ones by 0.5 eV on average, and was about as often too wide as too narrow.", "r²SCAN+U can choose the wrong magnetic order, or give one to a crystal that really has none."], "caution": "Some of these results are doubtful; see the notes after them.", "structure": {"cell": {"a": 5.308, "b": 5.427, "c": 6.29, "alpha": 113.44, "beta": 91.01, "gamma": 118.65}, "sites": [["Ba", "2i", 0.2146, 0.4286, 0.6799], ["Fe", "1a", 0, 0, 0], ["B", "2i", 0.4258, 0.8576, 0.2317], ["O", "2i", 0.2703, 0.9798, 0.7401], ["O", "2i", 0.2711, 0.5467, 0.189], ["O", "2i", 0.2757, 0.0129, 0.2421]], "relaxed_in": "r²SCAN+U (U = 2.5 eV on Fe)", "starting_structure": "a calculated one from the Alexandria database"}, "values": {"conductivity_W_per_m_K": 1.3, "conductivity_by_axis_W_per_m_K": {"a": 1.6, "b": 1.4, "c": 1.0}, "principal_conductivities_W_per_m_K": [0.97, 1.3, 1.6], "isotopically_pure_conductivity_W_per_m_K": 1.3, "conductivity_in_100_nm_grains_W_per_m_K": 1.2, "conductivity_by_axis_within_one_100_nm_grain_W_per_m_K": {"a": 1.5, "b": 1.4, "c": 0.95}, "frequency_below_which_heat_is_carried_in_100_nm_grains_cm-1": {"50%": 61, "90%": 334}, "percent_of_heat_by_the_lowest_three_branches_in_100_nm_grains": 58, "lattice_thermal_diffusivity_mm2_per_s": 0.46, "isochoric_heat_capacity_MJ_per_m3_K": 2.83, "heat_carriers": {"median_free_path_nm": 3.7, "median_speed_km_per_s": 2.2, "median_lifetime_ps": 1.7, "percent_of_heat_capacity_that_carries_half_the_heat": 1.3}, "frequency_below_which_heat_is_carried_cm-1": {"50%": 54, "90%": 299}, "percent_of_heat_by_frequency_cm-1": {"0 to 100": 68, "100 to 200": 15, "200 to 300": 7, "300 to 400": 3, "400 to 500": 0, "500 to 600": 3, "over 600": 4}, "percent_of_heat_by_branch": {"1": 24, "2": 19, "3": 19, "4": 4, "5": 4, "6": 5, "7 to 33": 24}, "modes_that_carry_the_most_heat": [{"branch": 3, "at": "q = (1/11, 0, 0)", "equivalent_wavevectors": 2, "frequency_cm-1": 42, "speed_km_per_s": 6.2, "lifetime_ps": 7.3, "percent_of_heat": 3.6}, {"branch": 3, "at": "q = (1/11, 0, −1/9)", "equivalent_wavevectors": 2, "frequency_cm-1": 42, "speed_km_per_s": 5.8, "lifetime_ps": 5.3, "percent_of_heat": 2.2}, {"branch": 3, "at": "q = (0, 0, 1/9)", "equivalent_wavevectors": 2, "frequency_cm-1": 28, "speed_km_per_s": 4.0, "lifetime_ps": 10, "percent_of_heat": 2.0}, {"branch": 3, "at": "q = (1/11, −1/9, 0)", "equivalent_wavevectors": 2, "frequency_cm-1": 48, "speed_km_per_s": 6.1, "lifetime_ps": 3.7, "percent_of_heat": 1.9}, {"branch": 1, "at": "q = (0, 1/9, 0)", "equivalent_wavevectors": 2, "frequency_cm-1": 21, "speed_km_per_s": 2.7, "lifetime_ps": 17, "percent_of_heat": 1.6}, {"branch": 1, "at": "q = (0, 0, 1/9)", "equivalent_wavevectors": 2, "frequency_cm-1": 11, "speed_km_per_s": 2.0, "lifetime_ps": 29, "percent_of_heat": 1.4}, {"branch": 2, "at": "q = (0, 0, 1/9)", "equivalent_wavevectors": 2, "frequency_cm-1": 15, "speed_km_per_s": 2.2, "lifetime_ps": 23, "percent_of_heat": 1.4}, {"branch": 3, "at": "q = (1/11, −1/9, 1/9)", "equivalent_wavevectors": 2, "frequency_cm-1": 49, "speed_km_per_s": 5.8, "lifetime_ps": 3.0, "percent_of_heat": 1.3}], "heat_capacity_weighted_anharmonic_linewidth_percent_of_frequency": 7.6, "cubic_forces_at_classical_thermal_displacements_percent_of_harmonic": 21, "four_phonon_percent_of_heat_carrying_phonons_scattering": 26, "tunnelling_percent_of_conductivity": 32}, "ground_state": {"method": "r²SCAN+U", "program": "dft", "energy_above_hull_meV_per_atom": 0, "magnetic_order": "antiferromagnetic"}, "notes_on_the_results": {"notes": ["The direction of the lowest principal value lies 5° from the normal to a and b.", "The conductivity would be 27% higher without four-phonon scattering, and unchanged in the relaxation-time approximation.", "Our own correction for the longest sound waves, which phono3py's mesh samples poorly, gives 9% of the conductivity.", "The grains' walls are taken to scatter every phonon. The conductivity in grains includes 0.41 W/(m K) of tunnelling, which was calculated again with the walls' scattering added to the modes' widths. The values by axis within one grain include tunnelling.", "Tunnelling isn't calculated again for the mean values without four-phonon scattering and with one isotope of each element, but is held at 0.41 W/(m K).", "By the fitted force constants, the lowest optical mode at Γ is 73 cm⁻¹, with 67% of its kinetic energy on Ba and 30% on O (17% on O2); and the lowest mode of the waves that double the cell, at q = (0, 0, 1/2), is 44 cm⁻¹, with 56% of its kinetic energy on Ba, 24% on O (13% on O2) and 16% on Fe. A mode can be low because its atoms are heavy, so these shares needn't show which atom is held most loosely.", "At 600 K its phonons are strongly damped. Heat then also shifts their frequencies, which is left out, and can change the value by a third or more.", "A separate calculation of its harmonic spectrum, by frozen waves, found no imaginary mode at its own wavevectors.", "The remaining notes are on the crystal's structure and ground state.", "The lowest calculated mixture of competing phases rests on the fitted energy of Fe, with which that metal's compounds are usually off by 0.1 eV for each of its atoms, and seldom by over 0.3. Alloys and other metal-rich compounds of Fe are left out in r²SCAN+U, and one of them might lower the mixture."]}, "run_times": {"this_property": ["Drawing of randomly displaced supercells: 2 s on 4 vCPUs (AMD EPYC).", "r²SCAN+U single point, 74 runs (spin-polarised): from 20 s (66 atoms, 4 k-points) to 3.5 min (110 atoms, 6 k-points) on 16 vCPUs, summing to 75 min.", "PBEsol+U single point, 4 runs (22 atoms, spin-polarised): from 7 s (18 k-points, light settings) to 22 s (36 k-points) on 4 vCPUs (AMD EPYC), summing to 53 s.", "PBEsol+U single point (22 atoms, 144 k-points, spin-polarised): 21 s on 16 vCPUs (AMD EPYC).", "PBEsol+U search for the lowest filling of the orbitals, 2 runs (22 atoms, 12 k-points, spin-polarised, light settings): 11 to 53 s each on 4 vCPUs (AMD EPYC).", "PBEsol+U relaxation (22 atoms, 36 k-points, spin-polarised, 9 steps): 20 s on 16 vCPUs (AMD EPYC).", "PBEsol+U single point with band energies, 2 runs (22 atoms, 144 k-points, spin-polarised): 21 s (bands at 148 k-points) and 23 s (bands at 66 k-points) on 16 vCPUs (AMD EPYC).", "PBEsol+U DFPT permittivity and Born charges with their ground state (22 atoms, 36 k-points, further k-points of its own for the field's response, spin-polarised): 68 s on 16 vCPUs (AMD EPYC).", "phono3py and FourPhonon, phonon Boltzmann transport with three-phonon scattering and randomly sampled four-phonon processes, after a fit of force constants to given forces (11 atoms, 891 three-phonon q-points): 8.3 min on 16 vCPUs (AMD EPYC).", "Together these used 23 vCPU-hours."]}}